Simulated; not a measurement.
{"formula": "Ba2Sr3CaMg2Si4O16", "space_group": "Pm", "property": "relaxed structure and formation energy", "method": {"name": "r²SCAN", "program": "dft", "known_error": "On oxides and halides in our tests, it missed measured formation enthalpies by 0.07 eV per atom and volumes by 1% on average. Its competing phases and elements may have used any of our builds. Put on one zero, their energies agreed within 0.13 meV per atom in nine of ten, but about one magnetic run in fifty ended in another state."}, "notes": ["A learned potential took the relaxation's first steps, and DFT finished it. No distortion of lower symmetry was looked for, except any that an order of spins or orbitals brings, so the crystal may be unstable against one.", "The hull is built from a list of measured and predicted phases of these elements, in the same method. Most of those were relaxed by a learned potential and then loosely by DFT, which in a few left the potential's cell as it was.", "A label such as Ba1 counts that element's sites, in the structure's order.", "The relaxed crystal is itself among the listed phases, one from the Materials Project.", "The gap in r²SCAN is typically 20 to 30% too narrow, by our tests."], "caution": "Some of these results are doubtful; see the notes after them.", "values": {"formation_energy_eV_per_atom": -3.26, "energy_above_hull_meV_per_atom": 7, "cohesive_energy_eV_per_atom": 6.08, "band_gap_eV": 5.75, "density_g_per_cm3": 4.56, "volume_Å3_per_atom": 12.93, "magnetic_order": "none", "dimensions_of_bonding": 3, "is_polar": true, "nearest_neighbours_Å": {"Si–O": 1.6, "Mg–O": 2.05, "Ca–O": 2.27, "Sr–O": 2.36, "Ba–O": 2.78}, "neighbours": {"Ba1 and Ba2": "12 O (6 at 2.78 to 2.81 and 6 at 3.15 to 3.17 Å)", "Sr1, Sr2 and Sr3": "10 O (1 at 2.36 to 2.37 and 9 at 2.73 to 2.79 Å)", "Ca": "10 O (1 at 2.27 and 9 at 2.70 to 2.85 Å)", "Mg1 and Mg2": "6 O at 2.05 to 2.09 Å [MgO₆ octahedron]", "Si1, Si2, Si3 and Si4": "4 O at 1.60 to 1.65 Å [SiO₄ tetrahedron, angles 104 to 114°]", "O1, O2 and O5": "1 Si at 1.60 Å, 1 Sr at 2.36 to 2.37 Å and 3 Ba at 3.15 to 3.17 Å", "O3, O7 and O10": "1 Si at 1.64 to 1.65 Å, 1 Mg at 2.07 to 2.09 Å, 3 Sr at 2.74 to 2.79 Å and 1 Ba at 2.80 to 2.81 Å", "O4": "1 Si at 1.64 Å, 1 Mg at 2.05 Å, 2 Ca at 2.74 Å, 1 Ba at 2.78 Å and 1 Sr at 2.79 Å", "O6, O9, O11 and O12": "1 Si at 1.64 Å, 1 Mg at 2.07 Å, 2 Sr at 2.73 to 2.79 Å, 1 Ba at 2.78 to 2.80 Å and 1 Ca at 2.70 to 2.85 Å", "O8": "1 Si at 1.62 Å, 1 Ca at 2.27 Å and 3 Ba at 3.16 Å"}, "shortest_distances_of_other_pairs_Å": {"Sr–Si": 3.01, "Ca–Si": 3.08, "Sr–Mg": 3.33, "Ca–Mg": 3.36, "Ba–Mg": 3.48, "Ba–Si": 3.52, "Mg–Si": 3.66, "Sr–Sr": 3.88, "Sr–Ca": 3.88, "Ba–Ca": 3.92, "Ba–Sr": 3.94}, "lowest_mixture_of_other_formulas": [{"formula": "BaSr2MgSi2O8", "space_group": "P-3m1", "share_of_atoms": 0.75, "formation_energy_eV_per_atom": -3.267, "structure_is_from": "the Materials Project"}, {"formula": "BaCa2MgSi2O8", "space_group": "P-3", "share_of_atoms": 0.25, "formation_energy_eV_per_atom": -3.267, "structure_is_from": "the Materials Project"}], "energy_above_that_mixture_meV_per_atom": 7}, "structure": {"cell": {"a": 6.969, "b": 5.479, "c": 9.485, "beta": 90}, "sites": [["Ba", "1a", 0, 0, 0], ["Ba", "1b", 0.0003, 0.5, 0.5001], ["Sr", "1a", 0.3411, 0, 0.668], ["Sr", "1a", 0.6612, 0, 0.3333], ["Sr", "1b", 0.341, 0.5, 0.1655], ["Ca", "1b", 0.6681, 0.5, 0.8341], ["Mg", "1a", 0.5004, 0, 0.9987], ["Mg", "1b", 0.5005, 0.5, 0.5017], ["Si", "1a", 0.23, 0, 0.3336], ["Si", "1a", 0.7723, 0, 0.669], ["Si", "1b", 0.2262, 0.5, 0.8332], ["Si", "1b", 0.7723, 0.5, 0.1644], ["O", "1a", 0.0004, 0, 0.3333], ["O", "1a", 0.0016, 0, 0.6675], ["O", "1a", 0.3249, 0, 0.1752], ["O", "1a", 0.6782, 0, 0.8271], ["O", "1b", 0.0016, 0.5, 0.1659], ["O", "1b", 0.3205, 0.5, 0.6749], ["O", "1b", 0.6776, 0.5, 0.3234], ["O", "1b", 0.9941, 0.5, 0.8336], ["O", "2c", 0.3216, 0.2628, 0.9121], ["O", "2c", 0.3242, 0.2375, 0.413], ["O", "2c", 0.6777, 0.2395, 0.5912], ["O", "2c", 0.6781, 0.2641, 0.0836]], "relaxed_in": "r²SCAN", "before_relaxation": {"source": "a calculated one from the Alexandria database", "space_group": "Pm", "cell": {"a": 7.04, "b": 5.545, "c": 9.603, "beta": 90.01}, "sites": [["Ba", "1a", 0, 0, 0], ["Ba", "1b", 0.0003, 0.5, 0.5001], ["Sr", "1a", 0.3393, 0, 0.6681], ["Sr", "1a", 0.6627, 0, 0.3333], ["Sr", "1b", 0.3392, 0.5, 0.1652], ["Ca", "1b", 0.6717, 0.5, 0.8338], ["Mg", "1a", 0.5004, 0, 0.9985], ["Mg", "1b", 0.5003, 0.5, 0.5017], ["Si", "1a", 0.2307, 0, 0.3336], ["Si", "1a", 0.7716, 0, 0.6689], ["Si", "1b", 0.2271, 0.5, 0.8331], ["Si", "1b", 0.7714, 0.5, 0.1644], ["O", "1a", 0.0011, 0, 0.3331], ["O", "1a", 0.0009, 0, 0.6673], ["O", "1a", 0.325, 0, 0.1753], ["O", "1a", 0.6783, 0, 0.8269], ["O", "1b", 0.0008, 0.5, 0.166], ["O", "1b", 0.3202, 0.5, 0.6748], ["O", "1b", 0.6773, 0.5, 0.3232], ["O", "1b", 0.9949, 0.5, 0.8335], ["O", "2c", 0.3211, 0.2627, 0.9121], ["O", "2c", 0.3242, 0.2374, 0.4129], ["O", "2c", 0.6776, 0.2394, 0.5912], ["O", "2c", 0.678, 0.2642, 0.0836]]}}, "notes_on_the_results": {"notes": ["Through its 12 O, Ba1 shares faces with 4 Sr, 2 Ca and 2 Mg, edges with 6 Ba and 6 Si, and corners with 4 Sr and 2 Ca. Through its 12 O, Ba2 shares faces with 5 Sr, 1 Ca and 2 Mg, edges with 6 Ba and 6 Si, and corners with 5 Sr and 1 Ca. Through its 10 O, Sr1 shares faces with 3 Ba, 1 Sr, 2 Ca, 3 Mg and 1 Si, edges with 3 Si, and corners with 3 Ba, 6 Sr and 1 Si. Through its 10 O, Sr2 shares faces with 3 Ba, 3 Sr, 3 Mg and 1 Si, edges with 3 Si, and corners with 3 Ba, 2 Sr, 4 Ca and 1 Si. Through its 10 O, Sr3 shares faces with 3 Ba, 2 Sr, 1 Ca, 3 Mg and 1 Si, edges with 3 Si, and corners with 3 Ba, 6 Sr and 1 Si. Through its 10 O, Ca shares faces with 3 Ba, 3 Sr, 3 Mg and 1 Si, edges with 3 Si, and corners with 3 Ba, 4 Sr, 2 Ca and 1 Si. Through its 6 O, Mg1 shares faces with 2 Ba, 4 Sr and 2 Ca, and corners with 6 Si. Through its 6 O, Mg2 shares faces with 2 Ba, 5 Sr and 1 Ca, and corners with 6 Si. Through its 4 O, each Si shares faces with 0 to 1 Sr and 0 to 1 Ca, edges with 3 Ba, 1 to 3 Sr and 0 to 2 Ca, and corners with 0 to 1 Sr, 0 to 1 Ca and 3 Mg.", "The formation energy is relative to bcc Ba, fcc Sr (ferromagnetic in r²SCAN, unlike the real metal; the moments lower that metal by about 8 meV per Sr atom), fcc Ca, hcp Mg, diamond Si and O₂ molecules.", "Another structure of this formula, one from the Materials Project in space group P3m1, is level with the crystal, and has nearly the same volume.", "No moments survive from a start with parallel spins.", "Whether the band gap is direct is left open, since the calculated cell is nearly 2 copies of a smaller one, whose bands it folds together."]}, "run_times": {"relaxation_and_ground_state": ["The learned potential PET-MAD, first guess at the structure, which DFT may not use (28 atoms): 19 s on 4 vCPUs (AMD EPYC).", "r²SCAN single point, 2 runs (28 atoms): 17 s (32 k-points, spin-polarised) and 21 s (120 k-points) on 16 vCPUs (AMD EPYC).", "r²SCAN relaxation (28 atoms, 32 k-points, 5 steps): 21 s on 16 vCPUs (AMD EPYC).", "r²SCAN single point with band energies, 2 runs (28 atoms, 32 k-points): 13 s (bands at 13 k-points) and 29 s (bands at 75 k-points) on 16 vCPUs (AMD EPYC).", "r²SCAN single point with band energies (28 atoms, 32 k-points, bands at 8 k-points): 31 s on 4 vCPUs (AMD EPYC).", "Together these used 30 vCPU-minutes."]}}